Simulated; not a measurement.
{"formula": "Zr3Pd4Ga4", "space_group": "Immm", "property": "electric field gradients and quadrupole couplings", "method": {"name": "r²SCAN", "program": "our DFT code", "known_error": "In our tests on 74 crystals, 83 quadrupole couplings of various elements lay typically 10% from the measured ones, and within 25% four times in five, though small ones can be far off."}, "notes": ["The gradients are for atoms at rest. Vzz is the tensor's principal value of largest size. A coupling is the size of eQVzz/h, for the isotope's tabulated quadrupole moment Q (Stone, IAEA, INDC(NDS)-0833, 2021). A site's number counts its element's sites in the structure's order."], "caution": "Some of these results are doubtful; see the notes after them.", "structure": {"cell": {"a": 3.107, "b": 4.371, "c": 27.48}, "sites": [["Zr", "2a", 0, 0, 0], ["Zr", "4j", 0.5, 0, 0.3618], ["Pd", "4i", 0, 0, 0.4517], ["Pd", "4j", 0.5, 0, 0.1875], ["Ga", "4i", 0, 0, 0.2644], ["Ga", "4j", 0.5, 0, 0.0946]], "relaxed_in": "r²SCAN", "starting_structure": "a calculated one from the Alexandria database"}, "values": {"sites": {"Zr1": {"Vzz_1e21_V_per_m2": 3.51, "asymmetry": 0.46, "isotope": "91Zr", "quadrupole_coupling_size_MHz": 14.9, "highest_NQR_line_MHz": 4.31}, "Zr2": {"Vzz_1e21_V_per_m2": -5.05, "asymmetry": 0.28, "isotope": "91Zr", "quadrupole_coupling_size_MHz": 21.5, "highest_NQR_line_MHz": 6.35}, "Pd1": {"Vzz_1e21_V_per_m2": 9.26, "asymmetry": 0.43, "isotope": "105Pd", "quadrupole_coupling_size_MHz": 148, "highest_NQR_line_MHz": 42.9}, "Pd2": {"Vzz_1e21_V_per_m2": 5.15, "asymmetry": 0.1, "isotope": "105Pd", "quadrupole_coupling_size_MHz": 82.2, "highest_NQR_line_MHz": 24.6}, "Ga1": {"Vzz_1e21_V_per_m2": 7.51, "asymmetry": 0.7, "Vzz_axis": "along a", "isotope": "69Ga", "quadrupole_coupling_size_MHz": 31.0, "highest_NQR_line_MHz": 16.7}, "Ga2": {"Vzz_1e21_V_per_m2": 9.69, "asymmetry": 0.19, "Vzz_axis": "along a", "isotope": "69Ga", "quadrupole_coupling_size_MHz": 40.1, "highest_NQR_line_MHz": 20.2}}}, "ground_state": {"method": "r²SCAN", "program": "our DFT code", "energy_above_hull_meV_per_atom": 104, "magnetic_order": "none"}, "notes_on_the_results": {"notes": ["By Löwdin's projections, Ga1's p orbital along the axis of Vzz holds 0.62 electrons, and the two across it 0.81 each on average; Ga2's p orbital along the axis of Vzz holds 0.71 electrons, and the two across it 0.91 each on average. These counts move charge from anions to cations, so they compare only between sites with like neighbours, and to about 0.03 electron. In our tests such counts followed large changes of a gradient, but not always those of about 10%.", "The gradient at Pd1 and Pd2 is what is left of large parts that cancel. In our repeats of gradients over 0.3 × 10²¹ V/m² that passed our other checks, our DFT code's and VASP's sizes differed by over a quarter at 3 of 36 sites of Pd and 12 of 55 of Pt.", "At Zr1, Zr2, Pd1 and Pd2, a coarser mesh of k-points may change the gradient by up to a quarter, or by 0.04 × 10²¹ V/m² where it is small."]}, "run_times": {"this_property": ["Our DFT code, r²SCAN single point with electric field gradients (11 atoms, 1,152 k-points): 14 s on 16 vCPUs (AMD EPYC).", "Our DFT code, r²SCAN single point with electric field gradients (11 atoms, 480 k-points): 47 s on 4 vCPUs (Intel Xeon).", "Our DFT code, r²SCAN single point (11 atoms, 480 k-points): 70 s on 4 vCPUs (Intel Xeon).", "Together these used 12 vCPU-minutes."]}}